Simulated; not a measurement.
{"formula": "Tl2AgCrCl6", "space_group": "C2/m", "property": "refractive index and optical absorption", "method": {"name": "r²SCAN+U+rVV10 by independent particles, moved to HSE06's gap, without excitons, local fields, phonons or spin–orbit coupling", "program": "dft", "known_error": "We have no test on magnets, and in our tests on 54 other crystals with direct gaps over 1.2 eV, it missed the refractive index measured below the gap by 3% on average."}, "notes": ["In a magnet one shift for all transitions is crude, and those within an ion's own shell, which colour many such crystals, are missing. If p, d or f levels of Tl form a band edge, spin–orbit coupling mixes them, which can brighten a weak or forbidden transition, though not one that parity forbids, and can shrink the spread between polarisations.", "The onsets share the error of HSE06's gap. In our tests on 44 magnetic insulators of 3d metals, HSE06 missed the measured gap, mostly an edge of absorption, by 0.7 eV on average, and was usually too wide.", "The remaining notes are on the crystal's structure and ground state.", "In our tests on five chlorides and bromides, the gap in r²SCAN with a U was up to 1.5 eV too narrow.", "r²SCAN+U+rVV10 can choose the wrong magnetic order, or give one to a crystal that really has none."], "structure": {"cell": {"a": 12.111, "b": 6.96, "c": 7.17, "beta": 125.73}, "sites": [["Tl", "4i", 0.25, 0, 0.7472], ["Ag", "2a", 0, 0, 0], ["Cr", "2d", 0, 0.5, 0.5], ["Cl", "4i", 0.2642, 0, 0.2083], ["Cl", "8j", 0.0302, 0.2614, 0.2996]], "relaxed_in": "r²SCAN+U+rVV10 (U = 1 eV on Cr)", "starting_structure": "a calculated one from the Open Quantum Materials Database"}, "values": {"refractive_index_at_long_wavelengths": 2.13, "electronic_permittivity": 4.52, "refractive_index_at_589_nm": 2.24, "refractive_index_at_589_nm_by_polarisation": {"at 27° from b": 2.23, "at 40° from a": 2.25, "at 4° from c": 2.26}, "birefringence_at_long_wavelengths": 0.018, "birefringence_at_589_nm": 0.026, "abbe_number": 11, "onset_of_direct_absorption_at_1_per_μm_eV": 3.02, "onset_above_band_gap_eV": 0.05, "onset_of_direct_absorption_at_10_per_μm_eV": 3.22, "direct_absorption_at_589_nm_per_μm": 0, "efficiency_of_an_ideal_solar_cell_0.5_μm_thick_by_direct_absorption_percent": 4.4}, "ground_state": {"method": "r²SCAN+U+rVV10", "program": "dft", "energy_above_hull_meV_per_atom": 4, "magnetic_order": "antiferromagnetic"}, "notes_on_the_results": {"notes": ["Every transition is moved up by 1.01 eV, which makes the least direct gap 2.99 eV, as in HSE06. That is also its band gap, to within 0.02 eV.", "The transition across r²SCAN+U+rVV10's least direct gap is weak: its Kane energy 2|p|²/m is 0.26 eV, as a mean over polarisations. The first transition at that point whose mean Kane energy is 1 eV or more lies 1.78 eV higher.", "Some polarisation reaches 1 per μm at 2.99 eV, and at 3.14 eV all of them do, a spread of 0.15 eV. The first polarisation lies at 53° from a and the last at 36° from b, 86° apart.", "Up to 10 eV, the mean ε₂, smoothed by 0.1 eV, has peaks of 4.4 at 3.7 eV, 2.2 at 5.3 eV and 5.9 at 7.0 eV.", "Sunlight (AM1.5G) offers 2.0 mA/cm² above the band gap of 2.97 eV, of which a film 500 nm thick on a mirror, with no reflection at its front, absorbs 1.8. With only the radiative loss of a perfect absorber with that gap, a film's efficiency would be 4.4%."]}, "run_times": {"this_property": ["HSE06 single point with band energies (20 atoms, 18 k-points, bands at 6 k-points, spin-polarised): 49 s on 16 vCPUs (Intel Xeon).", "r²SCAN+U+rVV10 single point with independent-particle optics (20 atoms, 108 k-points, 201 bands, k·p interpolation between the k-points, spin-polarised): 4.5 min on 16 vCPUs (Intel Xeon).", "r²SCAN+U+rVV10 single point with independent-particle optics (20 atoms, 108 k-points, 1 k-point for the optics, 45 empty bands, spin-polarised): 67 s on 16 vCPUs (Intel Xeon).", "Together these used 1.7 vCPU-hours."]}}